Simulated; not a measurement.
{"formula": "CaTi2F10", "space_group": "C2", "property": "surface energy and band edges", "of": {"face": "(1 0 -2)", "termination": "F, with F at 0.34 Å and CaTi2F6 at 0.50 Å beneath it as cut"}, "method": {"name": "r²SCAN on a slab, with HSE06 for the band edges that are marked so", "program": "dft", "known_error": "In our tests on ten faces, ionisation energies were on average 0.4 eV off in HSE06 and 0.8 in r²SCAN, and up to 1.1 and 1.7 too low (MgO), and seven faces' affinities 0.3 and 0.4 eV off on average, and up to 0.9 and 1.2; the surface energy is untested."}, "notes": ["The band edges are the crystal's own, and leave out the face's states in the gap.", "The cut breaks 3.8 Ca–F (2.28 to 2.33 Å) and 3.8 Ti–F (1.93 to 2.00 Å) bonds per nm², for the two new faces together.", "The slab is bare and stoichiometric. A learned potential (PET-OMat) chose its cut and starting positions, from which r²SCAN relaxed it, with its middle held. A reconstruction may have been missed.", "The remaining notes are on the crystal's structure and ground state.", "The gap of a halide in r²SCAN is typically 25 to 35% too narrow, by our tests."], "caution": "Some of these results are doubtful; see the notes after them.", "structure": {"cell": {"a": 9.067, "b": 6.547, "c": 7.738, "beta": 117.09}, "sites": [["Ca", "2a", 0, 0, 0], ["Ti", "4c", 0.0096, 0.4609, 0.258], ["F", "2a", 0, 0.3993, 0], ["F", "2b", 0, 0.5029, 0.5], ["F", "4c", 0.0189, 0.7309, 0.1954], ["F", "4c", 0.0181, 0.181, 0.7515], ["F", "4c", 0.2275, 0.44, 0.3844], ["F", "4c", 0.2238, 0.4902, 0.862]], "relaxed_in": "r²SCAN", "starting_structure": "a calculated one from the Materials Project", "slab": {"atoms": 117, "thickness_A": 17.4, "surface_cell": {"a": 6.55, "b": 16.15, "gamma": 90.0}}}, "values": {"surface_energy_J_per_m2": 0.18, "ionisation_energy_eV": 10.14, "electron_affinity_eV": 5.25, "ionisation_energy_hse06_eV": 11.33, "electron_affinity_hse06_eV": 4.79, "gap_at_face_eV": 4.15, "filled_surface_states_above_valence_top_eV": 0.4, "empty_surface_states_below_conduction_bottom_eV": 0.34, "tensile_surface_stress_averaged_over_directions_N_per_m": -0.2, "outer_atoms_move_out_from_slab_middle_A": {"F": -0.62}}, "ground_state": {"method": "r²SCAN", "program": "dft", "energy_above_hull_meV_per_atom": 38, "magnetic_order": "none"}, "notes_on_the_results": {"notes": ["Relaxing moves F atoms by up to 2.8 Å, so the values are of a face that has rearranged, and may no longer end as it was cut.", "The remaining notes are on the crystal's structure and ground state.", "The crystal lies 38 meV per atom above another structure of this formula, one from our own calculations in space group Pban."]}, "run_times": {"this_property": ["The learned potential PET-OMat, first guess at the structure, which DFT may not use (13 atoms): 14 s on 4 vCPUs (AMD EPYC).", "The learned potential PET-OMat, screening and relaxations of candidate slabs, 4 runs (at most 128 atoms): from 2.0 min (1 face) to 12 min (13 faces) on 16 vCPUs (AMD EPYC), summing to 22 min.", "r²SCAN relaxation in a fixed cell, 7 runs (cell with vacuum): from 44 s (52 atoms, 6 k-points, 12 steps) to 2.6 min (117 atoms, 3 k-points, 9 steps) on 16 vCPUs (Intel Xeon), summing to 9.3 min.", "r²SCAN single point, 10 runs: from 13 s (26 atoms, 30 k-points) to 1.8 min (104 atoms, 6 k-points, cell with vacuum) on 16 vCPUs, summing to 7.8 min.", "r²SCAN single point, 5 runs: from 31 s (13 atoms, 72 k-points) to 66 s (26 atoms, 48 k-points) on 4 vCPUs (Intel Xeon), summing to 4.0 min.", "r²SCAN single point with band energies, 3 runs (cell with vacuum): from 50 s (78 atoms, 12 k-points, bands at 14 k-points) to 6.4 min (117 atoms, 8 k-points, bands at 14 k-points) on 16 vCPUs, summing to 8.8 min.", "r²SCAN single point with band energies, 2 runs (13 atoms, bands at 1 k-point): 16 s (36 k-points) and 18 s (45 k-points) on 4 vCPUs (Intel Xeon).", "HSE06 single point with band energies (13 atoms, 36 k-points, bands at 1 k-point): 18 s on 16 vCPUs (Intel Xeon).", "HSE06 single point, 3 runs (cell with vacuum): from 32 s (39 atoms, 4 k-points) to 1.9 min (78 atoms, 2 k-points) on 16 vCPUs (Intel Xeon), summing to 3.7 min.", "Together these used 14 vCPU-hours.", "These runs were for 5 cuts of its faces together."]}}